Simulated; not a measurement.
{"property": "hyperfine couplings of a paramagnetic defect, as ESR and ENDOR would see them", "host": "SiGe, ordered as zinc blende (the real alloy is random)", "formula": "SiGe", "defect": "Au on a site of Si", "symbol": "Au_Si", "charge": 1, "spin_S": "1", "method": "Every coupling is calculated by DFT, and not measured, in the plane-wave PAW program VASP 6.6.1 (a patched build), with the tensors as in Szász, Hornos, Marsman and Gali (Phys. Rev. B 88, 075202). Each is under its method's name: the screened hybrid HSE06; DD-PBE0, an unscreened hybrid with a share of 1/ε∞ = 0.081 of exact exchange (with ε∞ from HSE06 in our DFT code); the meta-GGA r²SCAN; or the GGA PBEsol. With less exact exchange a trapped carrier tends to spread further. The cell has 216 sites, on r²SCAN's lattice from our DFT code, with the Γ point alone, a cutoff of 400 eV and the PAW files Au, Ge_GW and Si_GW. The starting structure and the spin came from an earlier search over sites, shapes and spins, in r²SCAN and HSE06 in our DFT code. That state was first relaxed more tightly in HSE06 in that program. HSE06 relaxed it at that spin, aiming at forces under 0.05 eV/Å. Each method was then made self-consistent at that one structure and spin, from HSE06's orbitals. To show the one k-point's error, which is probably smaller in the hybrids, PBEsol was also run on a 2×2×2 Monkhorst–Pack mesh. The contact term includes VASP's perturbative term for the core's polarisation at Au, which VASP finds with a GGA's potential in every method. It leaves out the frozen core's polarisation at Ge and Si. No quadrupole coupling is given for Au and Ge, as the field gradient there depends too much on the PAW file or on spin–orbit coupling. No zero-field splitting is given, since this method can't give one for spins on heavier atoms or on separate anions. The calculation is scalar-relativistic, with no spin–orbit coupling, and so has no g shift and no orbital term. It has no vibrations either. Nuclear spins, moments and abundances are from EasySpin's table, after Stone (IAEA INDC(NDS)-0658 and 0650).", "lab_check": "For transition-metal guests' own nuclei, the method missed its check against 28 measured couplings: HSE06's median error in a coupling's size was 39%, with 8 within 30%. DD-PBE0's was 39%, r²SCAN's 51% and PBEsol's 48%. Even the 16 d³ and d⁵ ions of V to Fe, which have little orbital moment, were all too small in size in HSE06, by 30 to 57%. The 5 d⁷ and d⁸ ions of Co, Ni and Cu, whose orbital term is left out, were all too large, by 15 to 216%. For nuclei other than transition-metal guests' own, the method passed its check against 73 measured couplings of 45 centres: HSE06's median error in a coupling's size was 7%, with 65 within 30%. DD-PBE0's was 7%, r²SCAN's 10% and PBEsol's 19%. HSE06's median error in 16 measured quadrupole couplings' sizes was 8%, and 58 of 71 centres had the point group of their source's model. Signs weren't checked, and many of the measured values were read from abstracts or from others' tables. Another 8 measured centres have no finished calculation.", "known_error": "In tests in HSE06 on a few centres, the largest coupling of the atom with the most spin changed by up to 7% in a cell twice as large (5 centres, in SiC, AlN, Si₃N₄ and HfO₂), by up to 3% with a higher cutoff and finer grids (9 centres), and by under 1% when relaxed further (10). In the first two of those tests, weaker couplings changed by up to 11% and 6%. All of those were at the Γ point. For five more centres in smaller cells of InGaZnO₄, In₂O₃ and ZnO, three of them at a mean-value point, the higher cutoff and finer grids changed none by over 4%. In narrower gaps the spin reaches further, and the errors are larger: for Se⁺ in Si, in PBEsol, 512 sites on a mesh changed the nearest Si's coupling by about 20%, and a weaker one by over a factor of two. Each PAW file was tested on a few small radicals or free ions, against all-electron X2C in PySCF in the same functional, with the coupling's operator by our own code. Each isotope below has VASP's error in a for the worst test with s-like spin, and for the worst with pure p or d spin, whose a comes from polarisation alone, where there was such a test. Those errors are percentages of the all-electron HSE06 value, and a positive one lies on the side away from zero. With p or d spin, much of r²SCAN's and PBEsol's difference from HSE06 in a is this error in the core's treatment, so b and the atoms' spins compare the functionals more fairly. The field gradients weren't tested in that way. Quadrupole couplings of B, Zn, Ga, Ge and In may be somewhat off. Searching 47 defects again, with three times the random moves, found a state that was over 0.1 eV lower at 5 of their 154 stable charges (3%), all in oxides.", "definitions": "Couplings are for H = S·A·I, with the state's whole spin S, and include the sign of the isotope's magnetic moment. The isotropic part a is the contact term. The axial part b is half of the dipolar principal value of largest size, so an axial tensor has a + 2b along its axis and a − b across it. At g = 2, 28.0 MHz splits a line by 1 mT. Vzz is the electric field gradient's principal value of largest size, and η is |Vxx − Vyy|/|Vzz|. In the methods other than HSE06, b and Vzz are from the principal values whose axes lie nearest to HSE06's. An atom's spin is the net spin, in electrons, of all the space that is nearer to it than to any other atom, so a vacancy's is shared among its neighbours. The parts by angular momentum are those within its PAW sphere, which misses much of a diffuse orbital and can take in some of a neighbour's. Places are in Å from the defect's middle. They and the axes are in the Cartesian frame of the primitive cell below. A small v is a vacancy.", "notes": ["Another state, with S = 0, was relaxed too, and in HSE06 lies 0.04 eV above this one, which is too close to tell which is the ground state.", "In PBEsol on the mesh a level is partly filled, or a filled one lies above an empty one, so there the state isn't a gapped ground state at this spin.", "Spin lies in the d shell of Au. Except in high-spin d⁵ and octahedral d³, the missing orbital term can change its couplings by up to a factor of three, or even their sign."], "structure_in_HSE06": {"in_words": "One Au lies on a 4-fold site of Si, with 4 Ge at 2.51 Å.", "atoms_as_element_x_y_z_spin": ["Au 0.00 0.00 0.00 0.32", "Ge 1.48 1.39 -1.48 0.19", "Ge -1.47 -1.39 -1.48 0.19", "Ge -1.47 1.39 1.48 0.19", "Ge 1.48 -1.39 1.48 0.19"]}, "spin_on_all_atoms_by_element": {"HSE06": {"Au": 0.32, "Ge": 1.16, "Si": 0.52}, "DD-PBE0": {"Au": 0.28, "Ge": 1.11, "Si": 0.6}, "r²SCAN": {"Au": 0.3, "Ge": 1.15, "Si": 0.55}, "PBEsol": {"Au": 0.25, "Ge": 1.08, "Si": 0.67}, "PBEsol on the mesh": {"Au": 0.29, "Ge": 1.08, "Si": 0.64}}, "isotopes": {"¹⁹⁷Au": {"I": "3/2", "γ/2π_MHz/T": 0.741, "Q_barn": 0.547, "natural_abundance_percent": 100.0, "tests_on_radicals": {"with pure d spin": {"all_electron_a_in_HSE06_MHz": -179, "VASP's_error_percent": {"HSE06": -9, "PBEsol": 14}}, "with s-like spin": {"all_electron_a_in_HSE06_MHz": 2786, "VASP's_error_percent": {"HSE06": 5, "r²SCAN": 8, "PBEsol": 12}}, "VASP's_error_in_b_in_HSE06_percent": 25}}, "⁷³Ge": {"I": "9/2", "γ/2π_MHz/T": -1.49, "Q_barn": -0.19, "natural_abundance_percent": 7.73, "tests_on_radicals": {"with s-like spin": {"all_electron_a_in_HSE06_MHz": -209, "VASP's_error_percent": {"HSE06": 1, "r²SCAN": -2, "PBEsol": 1}}, "with pure p spin": {"all_electron_a_in_HSE06_MHz": -60.2, "VASP's_error_percent": {"HSE06": -3, "r²SCAN": -14, "PBEsol": 0}}, "VASP's_error_in_b_in_HSE06_percent": 1}}, "²⁹Si": {"I": "1/2", "γ/2π_MHz/T": -8.465, "natural_abundance_percent": 4.6832, "tests_on_radicals": {"with s-like spin": {"all_electron_a_in_HSE06_MHz": -416, "VASP's_error_percent": {"HSE06": 1, "r²SCAN": -5, "PBEsol": 2}}, "with pure p spin": {"all_electron_a_in_HSE06_MHz": -145, "VASP's_error_percent": {"HSE06": 3, "r²SCAN": -15, "PBEsol": 8}}, "VASP's_error_in_b_in_HSE06_percent": -1}}}, "about_the_shells": "No symmetry was imposed on the runs. The approximate point group has those of the crystal's operations that keep the nearby atoms within 0.07 Å (0.2 Å in a flexible network, if its bonds match), and the main spins and their couplings within 15%, in HSE06 or on a mesh if one was run. Spins and tensors are averaged over it, since the supercell and its k-point often have less symmetry than the defect. Where they split like nuclei by more than that, the group found is too low. A shell is the nuclei of one element that lie about as far from the defect's middle and whose principal values match within about 5% of the largest, by symmetry or by chance. Its values are their mean, and its place, neighbours and axis are those of one of them. Only the defect's own atoms, those with the most spin and the most strongly coupled are given, and none that lies nearly as close to the defect's image in the next cell. The values are for one frozen structure, whose spin can be gathered on fewer atoms than ESR finds. A real centre that hops or tunnels between like distortions shows their average, and one on another of the host's sites may differ.", "approximate_point_group": "D2d", "shells": [{"nucleus": "¹⁹⁷Au", "count": 1, "role": "the defect's own and the one with the most spin in HSE06", "place_Å": "0.00 0.00 0.00", "neighbours": "4 Ge at 2.51 Å", "spin_on_each_atom": {"HSE06": 0.317, "DD-PBE0": 0.284, "r²SCAN": 0.297, "PBEsol": 0.25, "PBEsol on the mesh": 0.288}, "spin_in_its_sphere_in_HSE06": {"s": -0.007, "p": 0.139, "d": 0.066}, "isotropic_a_MHz": {"HSE06": -39.0, "DD-PBE0": -24.0, "r²SCAN": -38.3, "PBEsol": -11.4, "PBEsol on the mesh": -13.9}, "core's_part_of_a_in_HSE06_MHz": -4.02, "axial_b_MHz": {"HSE06": -4.83, "DD-PBE0": -4.22, "r²SCAN": -4.12, "PBEsol": -3.66, "PBEsol on the mesh": -2.9}, "principal_values_in_HSE06_MHz": [-48.7, -34.2, -34.2], "axis_of_b_in_HSE06": "0.00 1.00 0.00"}, {"nucleus": "⁷³Ge", "count": 4, "place_Å": "-1.47 1.39 1.48", "from_the_nearest_atom_with_the_most_spin_Å": 2.51, "neighbours": "3 Si at 2.37 to 2.40 Å and 1 Au at 2.51 Å", "spin_on_each_atom": {"HSE06": 0.186, "DD-PBE0": 0.158, "r²SCAN": 0.169, "PBEsol": 0.135, "PBEsol on the mesh": 0.151}, "spin_in_its_sphere_in_HSE06": {"s": 0.008, "p": 0.096, "d": 0.004}, "isotropic_a_MHz": {"HSE06": -11.0, "DD-PBE0": -8.79, "r²SCAN": -10.3, "PBEsol": -7.67, "PBEsol on the mesh": -10.7}, "axial_b_MHz": {"HSE06": -4.98, "DD-PBE0": -4.11, "r²SCAN": -4.5, "PBEsol": -3.38, "PBEsol on the mesh": -3.76}, "principal_values_in_HSE06_MHz": [-21.0, -6.57, -5.48], "axis_of_b_in_HSE06": "0.62 -0.49 -0.62"}, {"nucleus": "²⁹Si", "count": 4, "place_Å": "2.82 -0.02 -2.82", "from_the_nearest_atom_with_the_most_spin_Å": 3.99, "neighbours": "4 Ge at 2.37 to 2.40 Å", "spin_on_each_atom": {"HSE06": 0.036, "DD-PBE0": 0.036, "r²SCAN": 0.034, "PBEsol": 0.035, "PBEsol on the mesh": 0.034}, "spin_in_its_sphere_in_HSE06": {"s": 0.001, "p": 0.011, "d": 0.003}, "isotropic_a_MHz": {"HSE06": -3.3, "DD-PBE0": -3.45, "r²SCAN": -5.89, "PBEsol": -3.9, "PBEsol on the mesh": -6.31}, "axial_b_MHz": {"HSE06": -2.25, "DD-PBE0": -2.09, "r²SCAN": -2.07, "PBEsol": -1.83, "PBEsol on the mesh": -1.75}, "principal_values_in_HSE06_MHz": [-7.8, -1.56, -0.54], "axis_of_b_in_HSE06": "0.67 -0.33 -0.67"}, {"nucleus": "²⁹Si", "count": 4, "place_Å": "-5.56 -0.01 5.57", "from_the_nearest_atom_with_the_most_spin_Å": 7.87, "neighbours": "4 Ge at 2.40 Å", "spin_on_each_atom": {"HSE06": 0.017, "DD-PBE0": 0.018, "r²SCAN": 0.018, "PBEsol": 0.018, "PBEsol on the mesh": 0.017}, "spin_in_its_sphere_in_HSE06": {"s": 0.001, "p": 0.007, "d": 0.001}, "isotropic_a_MHz": {"HSE06": -2.91, "DD-PBE0": -2.84, "r²SCAN": -4.43, "PBEsol": -3.24, "PBEsol on the mesh": -5.46}, "axial_b_MHz": {"HSE06": -1.22, "DD-PBE0": -1.25, "r²SCAN": -1.27, "PBEsol": -1.24, "PBEsol on the mesh": -0.91}, "principal_values_in_HSE06_MHz": [-5.34, -1.76, -1.63], "axis_of_b_in_HSE06": "0.67 0.31 -0.67"}, {"nucleus": "⁷³Ge", "count": 4, "place_Å": "4.19 1.40 -4.19", "from_the_nearest_atom_with_the_most_spin_Å": 6.09, "neighbours": "4 Si at 2.40 Å", "spin_on_each_atom": {"HSE06": 0.03, "DD-PBE0": 0.029, "r²SCAN": 0.029, "PBEsol": 0.028, "PBEsol on the mesh": 0.027}, "spin_in_its_sphere_in_HSE06": {"s": 0.002, "p": 0.018, "d": 0.001}, "isotropic_a_MHz": {"HSE06": -2.88, "DD-PBE0": -2.69, "r²SCAN": -3.55, "PBEsol": -3.01, "PBEsol on the mesh": -3.93}, "axial_b_MHz": {"HSE06": -1.0, "DD-PBE0": -0.94, "r²SCAN": -0.99, "PBEsol": -0.88, "PBEsol on the mesh": -0.79}, "principal_values_in_HSE06_MHz": [-4.89, -1.97, -1.79], "axis_of_b_in_HSE06": "0.64 0.41 -0.64"}, {"nucleus": "²⁹Si", "count": 8, "caution": "Some of these results are doubtful; see the notes after them.", "place_Å": "2.78 -2.76 -0.01", "from_the_nearest_atom_with_the_most_spin_Å": 3.92, "neighbours": "4 Ge at 2.40 to 2.42 Å", "spin_on_each_atom": {"HSE06": 0.022, "DD-PBE0": 0.023, "r²SCAN": 0.021, "PBEsol": 0.023, "PBEsol on the mesh": 0.025}, "spin_in_its_sphere_in_HSE06": {"s": 0.001, "p": 0.006, "d": 0.002}, "isotropic_a_MHz": {"HSE06": -2.13, "DD-PBE0": -2.2, "r²SCAN": -4.08, "PBEsol": -2.53, "PBEsol on the mesh": -5.82}, "axial_b_MHz": {"HSE06": -1.11, "DD-PBE0": -1.05, "r²SCAN": -1.07, "PBEsol": -0.93, "PBEsol on the mesh": -0.99}, "principal_values_in_HSE06_MHz": [-4.35, -1.24, -0.8], "axis_of_b_in_HSE06": "0.74 -0.47 -0.48", "notes_on_the_results": {"caution": ["Between the one k-point and the mesh, PBEsol differs by over a third in this shell's largest hyperfine coupling, so every method is rough there."]}}, {"nucleus": "⁷³Ge", "count": 8, "place_Å": "-4.17 4.16 1.39", "from_the_nearest_atom_with_the_most_spin_Å": 6.05, "neighbours": "4 Si at 2.40 to 2.42 Å", "spin_on_each_atom": {"HSE06": 0.018, "DD-PBE0": 0.018, "r²SCAN": 0.019, "PBEsol": 0.018, "PBEsol on the mesh": 0.019}, "spin_in_its_sphere_in_HSE06": {"s": 0.001, "p": 0.011, "d": 0.001}, "isotropic_a_MHz": {"HSE06": -2.2, "DD-PBE0": -1.94, "r²SCAN": -2.51, "PBEsol": -2.0, "PBEsol on the mesh": -3.61}, "axial_b_MHz": {"HSE06": -0.6, "DD-PBE0": -0.56, "r²SCAN": -0.6, "PBEsol": -0.52, "PBEsol on the mesh": -0.52}, "principal_values_in_HSE06_MHz": [-3.4, -1.65, -1.57], "axis_of_b_in_HSE06": "0.68 -0.51 -0.53"}, {"nucleus": "²⁹Si", "count": 8, "caution": "Some of these results are doubtful; see the notes after them.", "place_Å": "5.55 -5.55 0.00", "from_the_nearest_atom_with_the_most_spin_Å": 7.85, "neighbours": "4 Ge at 2.40 to 2.41 Å", "spin_on_each_atom": {"HSE06": 0.008, "DD-PBE0": 0.008, "r²SCAN": 0.009, "PBEsol": 0.009, "PBEsol on the mesh": 0.01}, "spin_in_its_sphere_in_HSE06": {"p": 0.003}, "isotropic_a_MHz": {"HSE06": -1.85, "DD-PBE0": -1.73, "r²SCAN": -2.44, "PBEsol": -1.87, "PBEsol on the mesh": -4.82}, "axial_b_MHz": {"HSE06": -0.58, "DD-PBE0": -0.62, "r²SCAN": -0.62, "PBEsol": -0.63, "PBEsol on the mesh": -0.44}, "principal_values_in_HSE06_MHz": [-3.01, -1.3, -1.22], "axis_of_b_in_HSE06": "0.75 -0.57 -0.33", "notes_on_the_results": {"caution": ["Between the one k-point and the mesh, PBEsol differs by over a third in this shell's largest hyperfine coupling, so every method is rough there."]}}], "agreement_between_methods": {"about": "Each is against HSE06. The overlap is 1 − Σ|s − s′|/Σ(|s| + |s′|) over all atoms, and is 1 where their spins are the same. The counts and the mean are over the shells above that have a principal value of 5 MHz or more in HSE06, and the mean is of the changes' sizes, in the principal value whose axis lies nearest to that of HSE06's largest.", "DD-PBE0": {"overlap_of_the_atoms'_spins": 0.92, "shells_with_the_same_sign_of_a": "4 of 4", "same_strongest_shell": true, "mean_change_in_the_largest_principal_value_percent": 14}, "r²SCAN": {"overlap_of_the_atoms'_spins": 0.95, "shells_with_the_same_sign_of_a": "4 of 4", "same_strongest_shell": true, "mean_change_in_the_largest_principal_value_percent": 18}, "PBEsol": {"overlap_of_the_atoms'_spins": 0.85, "shells_with_the_same_sign_of_a": "4 of 4", "same_strongest_shell": true, "mean_change_in_the_largest_principal_value_percent": 26}}, "host_crystal": {"space_group": "F-43m", "primitive_cell_Å": ["2.7734 -2.7734 0.0000", "-2.7734 0.0000 -2.7734", "2.7734 2.7734 0.0000"], "supercell_matrix": [[3, 6, 3], [3, 0, 3], [3, 0, -3]], "nearest_image_Å": 16.6}, "run_times": ["a rough start in PBEsol or PBEsol+U, an HSE06 relaxation, and the couplings in HSE06 and then in the three other methods, and in PBEsol on a mesh, in VASP (216 atoms): 7,298 s on 32 vCPUs (Intel Xeon).", "a rough start in PBEsol or PBEsol+U and an HSE06 relaxation of the other state, in VASP (216 atoms): 3,368 s on 32 vCPUs (Intel Xeon)."]}